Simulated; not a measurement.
{"formula": "NaFePO4", "space_group": "Pnma", "property": "effective masses", "method": {"name": "r²SCAN+U without spin–orbit coupling or phonons, as the bare bands' conductivity masses, averaged over each edge's carriers at 300 K", "program": "The DFT code and BoltzTraP2 26.3.1"}, "notes": ["A carrier's mass is the harmonic mean over directions.", "The distance to the next band is the least at one k-point, among the states within 0.1 eV of the edge.", "The masses are averaged over magnetic domains.", "The moments are held in their order, which a real crystal may have lost at 300 K. Another order, even of nearly the same energy, can halve or double a heavy mass.", "Values are capped at 50 mₑ. A heavier mass is only rough, and the interpolation's noise can make it far too light.", "These masses can depend strongly on the U, and with the same U two codes differed by a quarter in one of our tests. Real carriers in such a crystal may hop as small polarons, which are left out.", "The remaining notes are on the crystal's structure and ground state.", "In our tests on oxides, the gap in r²SCAN with a U missed measured ones by 0.5 eV on average, and was about as often too wide as too narrow.", "r²SCAN+U can choose the wrong magnetic order, or give one to a crystal that really has none."], "caution": "Some of these results are doubtful; see the notes after them.", "structure": {"cell": {"a": 10.137, "b": 6.267, "c": 5.112}, "sites": [["Na", "4a", 0, 0, 0], ["Fe", "4c", 0.1584, 0.25, 0.4927], ["P", "4c", 0.3151, 0.25, 0.9861], ["O", "4c", 0.1675, 0.25, 0.8993], ["O", "4c", 0.3305, 0.25, 0.2861], ["O", "8d", 0.1171, 0.5499, 0.3741]], "relaxed_in": "r²SCAN+U (U = 2.5 eV on Fe)", "starting_structure": "a calculated one from the Materials Project"}, "values": {"electron_mass_mₑ": "over 50", "electron_masses_by_direction_mₑ": {"along b": "over 50", "along c": "over 50", "along a": "over 50"}, "electron_density_of_states_mass_mₑ": 33, "effective_density_of_conduction_states_at_300_K_per_cm3": 4.7e+21, "distance_to_the_next_conduction_band_of_its_spin_eV": 0.0, "hole_mass_mₑ": 28, "hole_masses_by_direction_mₑ": {"along a": 11, "along c": "over 50", "along b": "over 50"}, "hole_density_of_states_mass_mₑ": 19, "effective_density_of_valence_states_at_300_K_per_cm3": 2.1e+21, "distance_to_the_next_valence_band_of_its_spin_eV": 0.0}, "ground_state": {"method": "r²SCAN+U", "program": "dft", "energy_above_hull_meV_per_atom": 45, "magnetic_order": "antiferromagnetic"}, "notes_on_the_results": {"notes": ["Electrons: 370 mₑ along b, 480 along c and 570 along a, with a harmonic mean of 460. Their density-of-states mass, with all bands and valleys, is 32.6 mₑ. At the edge's own wavevector, the next band of its spin lies 0.02 eV higher. Among the states within 0.1 eV of the edge, that vertical distance falls to zero.", "Holes: 11.1 mₑ along a, 80 along c and 210 along b, with a harmonic mean of 27.9. Their density-of-states mass, with all bands and valleys, is 19.4 mₑ. At the edge's own wavevector, the next band of its spin lies 0.05 eV lower. Among the states within 0.1 eV of the edge, that vertical distance falls to zero.", "The magnetic cell is twice as large as the crystal's primitive cell. That folds the bands, so the next band can be the same one, brought from another wavevector.", "The remaining notes are on the crystal's structure and ground state.", "The crystal lies 45 meV per atom above another structure of this formula, a measured one (COD 4001804) in space group Pnma too but with its atoms arranged differently."], "on_the_method": {"known_error": "We have no test on magnets or on bands as narrow as its electrons' and holes', whose masses depend strongly on the functional and the U, and whose real carriers often hop as small polarons."}}, "run_times": {"this_property": ["r²SCAN+U single point with band energies, 7 runs (56 atoms, 60 k-points, spin-polarised): from 63 s (bands at 33 k-points) to 4.2 min (bands at 160 k-points) on 16 vCPUs (AMD EPYC), summing to 19 min.", "BoltzTraP2, band interpolation and Boltzmann transport (56 atoms, 24 bands, 137 irreducible k-points): 7 s on 4 vCPUs (AMD EPYC).", "Together these used 5.0 vCPU-hours."]}}